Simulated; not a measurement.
{"formula": "ZnTe", "space_group": "F-43m", "property": "surface energy and band edges", "of": {"face": "(2 1 1)", "terminations": ["ZnTe, with ZnTe at 1.24 Å beneath it as cut", "ZnTe, with ZnTe at 1.24 Å beneath it as cut"]}, "method": {"name": "r²SCAN+rVV10 on a slab", "program": "dft"}, "notes": ["The cut breaks 8.8 Zn–Te (2.63 Å) bonds per nm², for the two new faces together.", "The slab's two sides end in the same planes, but their atoms may lie differently, so its energy and stress are their means, and any pair of numbers has one for each.", "The slab is bare and stoichiometric. A learned potential (PET-OMat) chose its cut.", "The values leave out spin–orbit coupling.", "The remaining notes are on the crystal's structure and ground state.", "The gap in r²SCAN+rVV10 is typically 20 to 30% too narrow, by our tests.", "With spin–orbit coupling a gap in r²SCAN+rVV10 is usually too narrow, so it needn't be nearer the real one than the gap without."], "caution": "Some of these results are doubtful; see the notes after them.", "values": {"mean_surface_energy_J_per_m2": null, "ionisation_energy_eV": null, "electron_affinity_eV": null}, "structure": {"cell": {"a": 6.082}, "sites": [["Zn", "4a", 0, 0, 0], ["Te", "4c", 0.25, 0.25, 0.25]], "relaxed_in": "r²SCAN+rVV10", "starting_structure": "a measured one from the Crystallography Open Database", "slab": {"atoms": 36, "thickness_A": 22.3, "surface_cell": {"a": 4.3, "b": 10.54, "gamma": 90.0}}}, "measured": ["The measured electron affinity is 3.53 eV, at room temperature (quoted by Devi et al., Beilstein Journal of Nanotechnology, 2025).", "A measured value depends on the face, and on how clean and flat the surface was."], "ground_state": {"method": "r²SCAN+rVV10", "program": "dft", "energy_above_hull_meV_per_atom": 0, "magnetic_order": "none"}, "notes_on_the_results": {"notes": ["As cut, the slab has an electric field inside, from a polar cut or from charge that passes between its sides, and it wasn't relaxed. Another termination of this face needn't have one. Such a field tilts a slab's levels, and makes its energy depend on its thickness. So its figures are unreliable, and none is given as a value."], "on_the_method": {"known_error": "None applies, since it gives no value."}}, "run_times": {"this_property": ["The learned potential PET-OMat, first guess at the structure, which DFT may not use (2 atoms): 12 s on 4 vCPUs (AMD EPYC).", "The learned potential PET-OMat, screening and relaxations of candidate slabs, 4 runs (at most 128 atoms): from 23 s (1 face) to 54 s (7 faces) on 16 vCPUs (AMD EPYC), summing to 2.5 min.", "r²SCAN+rVV10 relaxation in a fixed cell, 4 runs (cell with vacuum): from 40 s (14 atoms, 12 k-points, 3 steps) to 1.8 min (20 atoms, 12 k-points, 5 steps) on 16 vCPUs (AMD EPYC), summing to 4.7 min.", "r²SCAN+rVV10 single point, 10 runs: from 3 s (2 atoms, 240 k-points) to 63 s (20 atoms, 16 k-points, cell with vacuum) on 4 vCPUs (AMD EPYC), summing to 3.5 min.", "r²SCAN+rVV10 single point, 9 runs: from 20 s (4 atoms, 2,226 k-points) to 8.6 min (30 atoms, 78 k-points, cell with vacuum) on 16 vCPUs, summing to 21 min.", "r²SCAN+rVV10 single point (72 atoms, 42 k-points, cell with vacuum): 15 min on 32 vCPUs (AMD EPYC).", "r²SCAN+rVV10 single point with band energies, 2 runs (cell with vacuum): 34 s (20 atoms, 20 k-points, bands at 26 k-points) and 65 s (28 atoms, 16 k-points, bands at 16 k-points) on 16 vCPUs (AMD EPYC).", "r²SCAN+rVV10 single point with band energies, 2 runs (2 atoms, bands at 1 k-point): 2 s (6×6×6 k-mesh) and 2 s (5×5×5 k-mesh) on 4 vCPUs (AMD EPYC).", "HSE06 single point with band energies (2 atoms, 6×6×6 k-mesh, bands at 3 k-points): 22 s on 16 vCPUs (Intel Xeon).", "HSE06 single point, 2 runs (cell with vacuum): 51 s (14 atoms, 6 k-points) and 2.9 min (20 atoms, 4 k-points) on 16 vCPUs (AMD EPYC).", "Together these used 17 vCPU-hours.", "These runs were for 5 cuts of its faces together."]}}